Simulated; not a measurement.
{"formula": "Ti5Nb5Mo2", "space_group": "C2/m", "property": "Bader charges", "method": {"name": "r²SCAN, with Bader's analysis of the density", "program": "our DFT code", "known_error": "In our tests on over 100 crystals, our DFT code's and VASP's mean charges of an element differed by 0.01 e in the median, and by about 0.3 e at most, in perchlorates, where our DFT code's match a calculation with all the electrons."}, "notes": ["Sites are numbered by element in the order of the structure's list, and are given only where an element's atoms differ by 0.05 e or more.", "A Bader charge is not an oxidation state: in a salt it's usually smaller, and in an alloy it also counts how the atoms share the space.", "Our own script averages the atoms' charges, and gives any maximum of the density on a bond between two like atoms of a non-metal or metalloid to those atoms.", "Electrons between the atoms, as in an electride, count as an atom's unless the density has a maximum there.", "The remaining notes are on the crystal's structure and ground state.", "r²SCAN can give a metal moments that are too large, or that the real one lacks, and can choose the wrong order."], "structure": {"cell": {"a": 9.716, "b": 4.606, "c": 9.843, "beta": 110.58}, "sites": [["Ti", "2a", 0, 0, 0], ["Ti", "4i", 0.0928, 0, 0.76], ["Ti", "4i", 0.1634, 0, 0.5037], ["Nb", "2d", 0, 0.5, 0.5], ["Nb", "4i", 0.249, 0, 0.2508], ["Nb", "4i", 0.4179, 0, 0.7662], ["Mo", "4i", 0.3289, 0, 0.005]], "relaxed_in": "r²SCAN", "starting_structure": "a calculated one from the Alexandria database"}, "values": {"mean_charges_e": {"Ti": 0.86, "Nb": -0.49, "Mo": -0.91}, "charges_of_unlike_sites_e": {"Ti1": 1.03, "Ti2": 0.9, "Ti3": 0.73, "Nb1": -0.92, "Nb2": -0.46, "Nb3": -0.31}, "mean_basin_volumes_Å3": {"Ti": 12.5, "Nb": 20.6, "Mo": 20.4}}, "ground_state": {"method": "r²SCAN", "program": "our DFT code", "energy_above_hull_meV_per_atom": 48, "magnetic_order": "antiferromagnetic"}, "run_times": {"this_property": ["Our DFT code, r²SCAN single point with Bader charges (24 atoms, 256 k-points, spin-polarised): 3.5 min on 16 vCPUs (AMD EPYC)."]}}